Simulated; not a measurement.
{"title": "Infrared bands before and after a step. Further dissociation, on bare anatase TiO₂(101): first MoO₂Cl₂ dissociates at its bond to Cl; and in this step the fragment gives Cl to the face", "sort": "further dissociation", "process": "Steps of this sort occur in chemical vapour and atomic layer deposition. These molecules and this surface are one of many combinations that were calculated for comparison, and need not be a working process.", "equation": "MoO₂Cl* → MoO₂* + Cl*", "notation": "A star marks what is bound to the surface.", "surface": "bare anatase TiO₂(101), carrying the product of MoO₂Cl₂ → MoO₂Cl* + Cl*. Its Mo atom is bonded to two O of the face's own", "molecules": ["MoO₂Cl₂, dichlorodioxomolybdenum"], "series": [{"series": "on several surfaces: first MoO₂Cl₂ dissociates at its bond to Cl; and in this step the fragment gives Cl to the face", "what_changes": "the surface", "here": "bare anatase TiO₂(101)"}, {"series": "on bare anatase TiO₂(101): MoO₂Cl₂ loses one Cl after another, the first as it arrives from the gas", "what_changes": "the number of ligands already lost", "here": 1}], "method": {"structures": "The slab was cut from the bulk crystal, with 4 corrugated layers, of which the lowest is held. Its back is bare and relaxed. The cell has r²SCAN+rVV10's own lattice constants. A learned potential (or in a few steps a rule) proposed the step's product, and r²SCAN+rVV10 in our DFT code relaxed it and the surface before the step. Lower forms may exist. The periodic cell is 11.33 by 10.25 Å at 90°, with about 10 Å of vacuum along z. For this record each method relaxed all but the 36 held atoms again, in that same cell, by our quasi-Newton optimiser on VASP's forces, to 0.015 eV/Å unless a doubt says otherwise.", "dft": "Plane-wave PAW DFT in VASP 6.6.1, with a cutoff of 520 eV, the Γ point alone, Gaussian smearing of 0.01 eV, a dipole correction, and no spin unless a note says so. A value is r²SCAN+rVV10's unless it names another method.", "vibrations": "Each method's force constants are from central differences of its forces, at ±0.03 Å, or ±0.015 Å for an H on C, N, O, F or another H. Only the atoms whose positions are listed move: the added and the reacting groups, some other groups whose bond to H the step stretches, shortens or turns, and some of the atoms that hold them. The others are held in place, and atoms that a translation of the slab relates share their constants.", "bands": "A band gathers nearby modes with one assignment, and gives their summed intensity and their mean wavenumber, weighted by the intensities of r²SCAN+rVV10's modes. Another method's modes, and those with every moving H replaced by D, are matched by overlap, and left out where that is poor. Modes under 300 cm⁻¹ aren't given, nor the slab's own, nor most that are dark because like groups move out of phase. A band's coupling is the kinetic energy that the held neighbours would have as free masses, as a share of its own. It's stated from 4%, where the band is less sure, and the band is left out from 8%, or from 30% for a ligand's own motion. Some that are given still lie among the slab's own phonons, and would mix with them.", "assignments": "Our code makes the assignments, by each bond's share of the potential energy and the bends' kinetic energies. Shares are rough for bends, and for bonds in a ring or a bridge, so a name with a share under half is unsure too. “On” lists a group's bonded neighbours, and a dash says nothing of a bond's order. Symmetric and antisymmetric compare a bridge's bonds to like atoms, and otherwise the like bonds of the atom that is named first. A skeletal bend changes the directions of the named atom's bonds to heavy atoms. Its share is scaled down above 1100 cm⁻¹, where such motion is mostly recoil. A force constant is the Cartesian one between the bond's two atoms, along the bond, and not a valence one.", "intensities": "An intensity is the usual double-harmonic one, per mole of cells, for only the named directions of the field. The normal one is from the slope of the whole cell's dipole, so it includes the slab's screening, and is that for a field in the vacuum. The in-plane one sums both directions, from PBEsol's Born charges by perturbation theory, with no dipole correction. These are rough on so few k-points, and what their sum misses zero by is taken off the slab's own heavy atoms."}, "known_errors": ["Against 27 measured bands of groups on oxides and nitrides, mostly as powders or films, r²SCAN+rVV10's wavenumbers (with anharmonicity for stretches of H, and otherwise harmonic) are a median 1.5% off, or 27 cm⁻¹, with 11 too high. 25 are within 6%, and the worst is 9% off. Of 24 differences of 20 cm⁻¹ or more between like bands, 19 have the right sign, and their median error is 60%. 2 more measured bands couldn't be matched with a calculated one. 1 hadn't finished, and couldn't turn the verdict. That missed our marks, which were a median of 2.5%, nine in ten within 6%, four signs in five, and differences to 50%.", "Intensities weren't checked on surfaces. In 21 measured bands of 8 small gases, r²SCAN+rVV10's are a median 18% off, and lie between 0.7 and 1.6 times the measured ones, which are themselves unsure by 10 to 20%.", "On 10 structures, letting one more shell of atoms move moved the bands above 1200 cm⁻¹ by a median of under 0.1% (at most 0.9%), and moved or split the lower ones by a median 0.7% (at most 7.4%). The former's intensities of over 10 km/mol changed by a median of under 1% (at most 87%).", "On 10 structures, a cutoff of 800 eV with finer grids (or on a metal a finer k-mesh and semicore shells) moved the bands above 1200 cm⁻¹ by a median 0.4% (at most 0.9%), and moved or split the lower ones by a median 0.2% (at most 2.1%). The former's intensities of over 10 km/mol changed by a median 3% (at most 25%).", "Wavenumbers are unscaled, and are for this one structure at rest, with its periodic images moving in phase. Overtones, Fermi resonances, line widths, temperature, other conformers and sites, and coupling to groups that are held are all left out."], "before_the_step": {"moving_atoms": "MoTi₄O₄Cl₂", "modes_given": "3 of 33", "bands": [{"assignment": "Mo–O stretch of O on Mo", "at": "O147", "modes": 1, "harmonic_per_cm": {"r²SCAN+rVV10": 1039, "rev-vdW-DF2": 1005, "PBEsol": 1019}, "normal_intensity_km_per_mol": {"r²SCAN+rVV10": 53, "rev-vdW-DF2": 47, "PBEsol": 50}, "in_plane_intensity_km_per_mol": {"PBEsol": 62}, "bond_Å": {"r²SCAN+rVV10": 1.667, "rev-vdW-DF2": 1.68, "PBEsol": 1.673}, "force_constant_eV_per_Å2": 52.8}, {"assignment": "Mo–O stretch of O on Mo and Ti", "at": "O146", "modes": 1, "harmonic_per_cm": {"r²SCAN+rVV10": 883, "rev-vdW-DF2": 856, "PBEsol": 865}, "normal_intensity_km_per_mol": {"r²SCAN+rVV10": 43, "rev-vdW-DF2": 37, "PBEsol": 37}, "in_plane_intensity_km_per_mol": {"PBEsol": 300}, "bond_Å": {"r²SCAN+rVV10": 1.748, "rev-vdW-DF2": 1.758, "PBEsol": 1.753}, "force_constant_eV_per_Å2": 35.7}, {"assignment": "Mo–O stretch of O on Mo and two Ti", "at": "O139", "share_percent": 77, "modes": 1, "harmonic_per_cm": {"r²SCAN+rVV10": 776, "rev-vdW-DF2": 756, "PBEsol": 764}, "normal_intensity_km_per_mol": {"r²SCAN+rVV10": 69, "rev-vdW-DF2": 60, "PBEsol": 58}, "in_plane_intensity_km_per_mol": {"PBEsol": 400}, "bond_Å": {"r²SCAN+rVV10": 1.818, "rev-vdW-DF2": 1.827, "PBEsol": 1.816}, "force_constant_eV_per_Å2": 25.8}], "strongest_left_out_for_their_coupling": ["skeletal bend at Mo on Cl and three O", "Ti–Cl stretch of Cl on Ti", "Mo–Cl stretch of Cl on Mo and Ti"], "agreement": "rev-vdW-DF2's wavenumbers lie a mean 3.0% below r²SCAN+rVV10's, and it agrees on the order of 2 of 2 pairs of bands 20 to 200 cm⁻¹ apart. PBEsol's wavenumbers lie a mean 1.8% below r²SCAN+rVV10's, and it agrees on the order of 2 of 2 pairs of bands 20 to 200 cm⁻¹ apart.", "positions_Å": "Ti115 1.88 3.95 15.88; Ti133 1.87 0.92 16.93; Ti135 3.79 6.23 16.77; Ti138 -0.03 6.21 16.90; O139 1.76 3.01 17.73; O144 -0.02 7.88 17.61; Mo145 1.55 4.23 19.06; O146 0.14 5.23 18.79; O147 1.24 3.39 20.47; Cl148 3.54 5.30 19.48; Cl149 1.91 0.41 19.12"}, "after_the_step": {"moving_atoms": "MoTi₅O₄Cl₂", "modes_given": "4 of 36", "bands": [{"assignment": "Mo–O stretch of O on Mo", "at": "O146", "modes": 1, "harmonic_per_cm": {"r²SCAN+rVV10": 1036, "rev-vdW-DF2": 1001, "PBEsol": 1017}, "normal_intensity_km_per_mol": {"r²SCAN+rVV10": 75, "rev-vdW-DF2": 66, "PBEsol": 68}, "in_plane_intensity_km_per_mol": {"PBEsol": 49}, "bond_Å": {"r²SCAN+rVV10": 1.673, "rev-vdW-DF2": 1.686, "PBEsol": 1.678}, "force_constant_eV_per_Å2": 52.3}, {"assignment": "symmetric Mo–O stretch of O on Mo and Ti", "at": "O144 O147", "share_percent": 75, "modes": 1, "harmonic_per_cm": {"r²SCAN+rVV10": 845, "rev-vdW-DF2": 820, "PBEsol": 828}, "normal_intensity_km_per_mol": {"r²SCAN+rVV10": 91, "rev-vdW-DF2": 76, "PBEsol": 76}, "in_plane_intensity_km_per_mol": {"PBEsol": 140}, "bond_Å": {"r²SCAN+rVV10": 1.799, "rev-vdW-DF2": 1.807, "PBEsol": 1.801}, "force_constant_eV_per_Å2": 27.8}, {"assignment": "antisymmetric Mo–O stretch of O on Mo and Ti", "at": "O144 O147", "modes": 1, "harmonic_per_cm": {"r²SCAN+rVV10": 769, "rev-vdW-DF2": 748, "PBEsol": 756}, "normal_intensity_km_per_mol": {"r²SCAN+rVV10": 1.4, "rev-vdW-DF2": 1.7, "PBEsol": 1.1}, "in_plane_intensity_km_per_mol": {"PBEsol": 870}, "bond_Å": {"r²SCAN+rVV10": 1.8, "rev-vdW-DF2": 1.809, "PBEsol": 1.802}, "force_constant_eV_per_Å2": 27.6}, {"assignment": "Mo–O stretch of O on Mo and two Ti", "at": "O139", "share_percent": 62, "mixed_with": "symmetric Mo–O stretch of O on Mo and Ti (19%)", "coupling_percent": 5, "modes": 1, "harmonic_per_cm": {"r²SCAN+rVV10": 710, "rev-vdW-DF2": 692, "PBEsol": 701}, "normal_intensity_km_per_mol": {"r²SCAN+rVV10": 28, "rev-vdW-DF2": 24, "PBEsol": 23}, "in_plane_intensity_km_per_mol": {"PBEsol": 840}, "bond_Å": {"r²SCAN+rVV10": 1.866, "rev-vdW-DF2": 1.874, "PBEsol": 1.862}, "force_constant_eV_per_Å2": 19.9}], "strongest_left_out_for_their_coupling": ["skeletal bend at Ti on Cl and five O", "Ti–O stretch of O on Mo and Ti", "Ti–Cl stretch of Cl on Ti"], "agreement": "rev-vdW-DF2's wavenumbers lie a mean 2.9% below r²SCAN+rVV10's, and it agrees on the order of 4 of 4 pairs of bands 20 to 200 cm⁻¹ apart. PBEsol's wavenumbers lie a mean 1.7% below r²SCAN+rVV10's, and it agrees on the order of 4 of 4 pairs of bands 20 to 200 cm⁻¹ apart.", "positions_Å": "Ti115 1.98 3.99 15.84; Ti120 -0.03 9.15 16.00; Ti133 1.92 1.02 16.96; Ti135 3.81 6.24 17.01; Ti138 -0.01 6.04 16.87; O139 1.91 3.05 17.64; O144 0.35 5.27 18.70; Mo145 1.89 4.38 18.95; O146 1.88 3.71 20.48; O147 3.39 5.36 18.74; Cl148 -0.08 8.09 18.19; Cl149 1.88 0.54 19.14"}, "difference_spectrum": {"about": "r²SCAN+rVV10's harmonic spectrum of the moving groups alone, after the step less before, for a field along the normal, with Gaussian lines 20 cm⁻¹ wide at half height. These are its largest peaks above 950 cm⁻¹ that come from the bands given, each as the km/mol of one line of the same height. A band that only shifts makes a loss beside a gain, though one of the two can be too low or too weak to be listed. Gases aren't included. Nor are any groups that were held, whose intensities can change by as much or more, as an adsorbate screens or turns them.", "peaks": [{"per_cm": 1050, "loss": 5.4, "mostly": "Mo–O stretch of O on Mo"}, {"per_cm": 1032, "gain": 31, "mostly": "Mo–O stretch of O on Mo"}]}, "run_times": ["r²SCAN+rVV10 relaxation in VASP, after a rough warm-up in PBEsol, 2 runs (149 atoms): 2,522 to 4,957 s each on 32 vCPUs (AMD EPYC).", "r²SCAN+rVV10 force constants and dipole derivatives by finite differences in VASP, after a rough warm-up in PBEsol, 15 runs (149 atoms): 4,737 to 15,345 s each on 32 vCPUs (AMD EPYC, Intel Xeon).", "rev-vdW-DF2 relaxation in VASP, after a rough warm-up in PBEsol, 2 runs (149 atoms): 4,398 to 5,633 s each on 32 vCPUs (AMD EPYC).", "rev-vdW-DF2 force constants and dipole derivatives by finite differences in VASP, after a rough warm-up in PBEsol, 11 runs (149 atoms): 2,155 to 9,855 s each on 32 vCPUs (AMD EPYC, Intel Xeon).", "PBEsol relaxation in VASP, after a rough warm-up in PBEsol, 2 runs (149 atoms): 2,534 to 2,537 s each on 32 vCPUs (AMD EPYC).", "PBEsol force constants and dipole derivatives by finite differences in VASP, after a rough warm-up in PBEsol, 9 runs (149 atoms): 1,358 to 13,301 s each on 32 vCPUs (AMD EPYC, Intel Xeon).", "PBEsol Born charges by perturbation theory in VASP, after a rough warm-up in PBEsol, 2 runs (149 atoms): 5,977 to 7,652 s each on 32 vCPUs (Intel Xeon)."]}